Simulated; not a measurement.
{"material": "amorphous Si₆₉Y₃₁ oxynitride with 20% N", "family": "silicate glasses and oxynitrides", "design": {"base": "Si", "second": "Y", "second_percent": 31, "third": null, "third_percent": 0, "fourth": null, "fourth_percent": 0, "nitrogen": 20}, "nominal_atomic_percent": {"N": 12.53, "O": 50.12, "Si": 25.77, "Y": 11.58}, "method": "One cell of this glass, which learned potentials quenched from the melt and DFT then relaxed. One cell's values scatter about the glass's. Springs kept the hot anions from pairing. So fast a quench leaves more disorder than a real glass has, and the composition may really crystallise or unmix. VASP then calculated the cells in r²SCAN+rVV10 at one k-point, without spin. A cell counts as relaxed if no force is over 0.15 eV/Å. A learned potential proposes how the ions follow a strain or a field, and directions in which it slides are pinned. That can leave one cell's modulus a fifth too high. The moduli are Voigt's averages, an upper bound. Neighbours are counted within 1.32 times the cation's usual distance to its three nearest anions, and their means are over the cations. The mean bond length averages each kind of bond's median. The formation energy is from the elements' crystals and molecules, whose runs had their own cutoff and k-meshes, with no correction. The electrons' responses are plain r²SCAN's. The spectrum is of independent electrons on a finer mesh, with the empty bands raised by HSE06's shift. Tauc's line is fitted where α is 30,000 to 200,000 per cm, and no gap is given where it ends well below the cells' lowest transitions. The index is at 633 nm, from ε∞ in a finite field, with that spectrum's dispersion.", "check_against_measurements": {"summary": "Against measurements on dense films and bulk glasses of oxides and oxynitrides, this method's mean error, and its root-mean-square error in a change, were: density 1% low and 5% (45 cases); Young's modulus 18% low and 21% (29 cases); index 1% high and 3% (34 cases); dielectric constant κ 3% low and 37% (76 cases); Tauc gap 13% low and 23% (31 cases, and 1 with no value). Over amorphous materials of all sorts, they were 1% high and 2% for 50 bond lengths, and 1% high and 13% for 53 coordination numbers. No formation energy or thermal conductivity was compared.", "properties": {"density": {"bar": "met", "least_change_taken_as_resolved": "12%"}, "Young's modulus": {"bar": "missed, with an error in a change of 21% (23% among films), against a bar of 11% and 64% for predicting no change", "least_change_taken_as_resolved": "26%"}, "refractive index": {"bar": "missed, with an error in a change of 4.1% among films, against a bar of 3.5% and 19% for predicting no change", "least_change_taken_as_resolved": "7%"}, "dielectric constant κ": {"bar": "missed, with an error in a change of 37% (45% among films), against a bar of 15% and 90% for predicting no change", "least_change_taken_as_resolved": "57%"}, "Tauc gap": {"bar": "missed, with an error in a change of 23%, against a bar of 9% and 39% for predicting no change", "least_change_taken_as_resolved": "26%"}, "mean bond length": {"bar": "missed, with an error in a change of 2.7% among films, against a bar of 2% and 22% for predicting no change", "least_change_taken_as_resolved": "4%"}, "mean coordination number": {"bar": "missed, with an error in a change of 13% (15% among films), against a bar of 10% and 69% for predicting no change", "least_change_taken_as_resolved": "17%"}}}, "atoms_in_the_cell": {"N": 12, "O": 50, "Si": 25, "Y": 12}, "density_g_per_cm3": 3.501, "youngs_modulus_gpa": 112.593, "mean_coordination": 4.811, "mean_bond_length_angstrom": 1.967, "formation_energy_ev_per_atom": -2.872, "static_dielectric_constant": 9.492, "refractive_index": 1.764, "tauc_gap_ev": 5.626, "bulk_modulus_gpa": 78.966, "shear_modulus_gpa": 44.596, "electronic_dielectric_constant": 3.05, "hse06_gap_between_levels_at_gamma_ev": 5.062, "failures": [], "structure_from_the_learned_potential": {"cubic_cell_side_angstrom": 10.943, "positions_angstrom": {"N": [[3.667, 7.591, 7.398], [10.06, 7.165, 3.242], [8.509, 7.828, 0.987], [9.119, 0.81, 4.31], [7.37, 9.977, 9.712], [3.962, 2.93, 7.184], [1.995, 3.548, 5.265], [1.773, 8.464, 3.509], [10.725, 4.733, 4.601], [1.301, 1.666, 6.975], [8.496, 5.533, 5.216], [6.32, 4.698, 6.795]], "O": [[2.476, 10.634, 1.844], [7.232, 3.339, 0.866], [4.072, 4.795, 1.042], [7.941, 6.563, 7.719], [10.215, 6.315, 9.479], [1.214, 8.324, 9.439], [5.466, 9.834, 0.722], [2.784, 10.055, 7.13], [1.77, 6.336, 5.758], [6.384, 0.34, 3.827], [10.421, 9.364, 2.361], [8.893, 0.899, 8.757], [9.562, 3.43, 6.864], [0.672, 1.669, 10.57], [5.263, 9.764, 6.604], [4.85, 9.311, 9.06], [3.396, 7.166, 1.729], [7.415, 2.738, 3.58], [1.49, 4.049, 8.091], [7.142, 1.62, 6.103], [1.538, 5.898, 0.255], [7.984, 5.652, 10.861], [0.226, 1.81, 2.203], [6.341, 6.284, 1.94], [3.642, 6.302, 9.942], [3.88, 7.176, 4.478], [4.735, 2.424, 1.652], [8.709, 3.491, 9.54], [6.271, 4.352, 9.465], [3.124, 0.925, 8.825], [3.981, 2.943, 10.034], [2.004, 5.674, 3.327], [5.804, 1.556, 8.588], [2.251, 3.093, 1.148], [10.099, 9.866, 10.215], [0.621, 10.659, 8.396], [8.98, 0.695, 0.592], [1.683, 0.119, 4.3], [10.405, 5.996, 7.046], [10.545, 3.793, 0.693], [4.962, 3.874, 4.541], [4.089, 9.86, 3.686], [7.907, 9.807, 5.891], [8.137, 9.158, 3.509], [6.334, 7.205, 5.691], [10.394, 9.313, 4.936], [8.967, 4.885, 2.473], [9.897, 8.449, 7.997], [3.92, 5.334, 6.546], [6.213, 7.554, 10.435]], "Si": [[4.857, 4.054, 6.117], [2.507, 10.053, 3.385], [0.123, 8.495, 3.704], [8.956, 10.11, 4.711], [2.787, 7.108, 3.229], [4.088, 9.194, 7.582], [7.167, 6.873, 0.711], [3.773, 3.229, 0.649], [7.228, 6.014, 6.215], [4.277, 2.084, 8.659], [3.354, 6.746, 6.004], [9.038, 8.374, 2.397], [5.99, 9.245, 10.282], [1.46, 5.021, 4.747], [8.708, 10.878, 10.111], [0.029, 9.245, 8.951], [9.47, 5.628, 3.794], [9.825, 4.808, 6.073], [3.136, 6.072, 0.53], [9.516, 6.86, 8.127], [1.995, 0.357, 7.773], [7.53, 4.138, 10.448], [2.225, 3.142, 6.888], [0.74, 2.697, 0.894], [7.465, 1.396, 4.517]], "Y": [[5.368, 6.194, 8.588], [5.963, 4.216, 2.661], [0.412, 10.821, 0.937], [6.957, 10.773, 7.62], [4.88, 0.292, 2.136], [10.19, 5.962, 0.7], [8.918, 2.478, 1.99], [7.382, 3.026, 7.804], [5.977, 9.076, 4.685], [0.512, 1.773, 4.739], [1.633, 6.267, 8.856], [10.644, 2.439, 8.666]]}}, "structure_relaxed_by_dft": {"cubic_cell_side_angstrom": 10.909, "positions_angstrom": {"N": [[3.602, 7.58, 7.371], [10.039, 7.137, 3.215], [8.486, 7.84, 0.965], [9.09, 0.781, 4.329], [7.34, 9.936, 9.688], [3.948, 2.92, 7.178], [2.002, 3.539, 5.242], [1.778, 8.432, 3.5], [10.692, 4.707, 4.558], [1.288, 1.681, 6.96], [8.466, 5.523, 5.179], [6.321, 4.635, 6.757]], "O": [[2.468, 10.606, 1.838], [7.199, 3.333, 0.862], [4.08, 4.804, 1.038], [7.921, 6.503, 7.704], [10.202, 6.283, 9.437], [1.213, 8.31, 9.428], [5.42, 9.783, 0.727], [2.757, 10.044, 7.088], [1.769, 6.304, 5.717], [6.371, 0.321, 3.813], [10.398, 9.353, 2.371], [8.855, 0.906, 8.732], [9.527, 3.415, 6.834], [0.695, 1.662, 10.543], [5.225, 9.732, 6.55], [4.839, 9.286, 9.007], [3.405, 7.179, 1.699], [7.409, 2.727, 3.582], [1.48, 4.06, 8.063], [7.095, 1.587, 6.092], [1.544, 5.89, 0.243], [7.961, 5.649, 10.834], [0.223, 1.814, 2.206], [6.337, 6.301, 1.966], [3.647, 6.293, 9.888], [3.893, 7.13, 4.447], [4.731, 2.428, 1.674], [8.691, 3.495, 9.517], [6.24, 4.352, 9.431], [3.098, 0.918, 8.814], [3.963, 2.936, 10.02], [2.001, 5.655, 3.279], [5.78, 1.534, 8.59], [2.252, 3.11, 1.17], [10.056, 9.835, 10.191], [0.593, 10.629, 8.359], [8.949, 0.701, 0.597], [1.647, 0.114, 4.289], [10.381, 5.979, 6.997], [10.522, 3.789, 0.669], [4.928, 3.865, 4.521], [4.076, 9.834, 3.689], [7.877, 9.731, 5.904], [8.114, 9.107, 3.521], [6.274, 7.17, 5.748], [10.369, 9.251, 4.958], [8.925, 4.867, 2.443], [9.861, 8.419, 7.965], [3.935, 5.329, 6.546], [6.182, 7.523, 10.397]], "Si": [[4.844, 4.026, 6.103], [2.497, 10.027, 3.384], [0.131, 8.459, 3.709], [8.934, 10.049, 4.735], [2.792, 7.087, 3.199], [4.055, 9.174, 7.54], [7.149, 6.874, 0.713], [3.775, 3.233, 0.668], [7.201, 5.968, 6.196], [4.257, 2.074, 8.648], [3.347, 6.723, 5.977], [9.016, 8.356, 2.385], [5.957, 9.208, 10.251], [1.462, 4.996, 4.7], [8.67, 10.845, 10.085], [0.018, 9.218, 8.928], [9.436, 5.609, 3.761], [9.797, 4.786, 6.032], [3.143, 6.074, 0.51], [9.492, 6.826, 8.092], [1.969, 0.367, 7.75], [7.5, 4.142, 10.414], [2.216, 3.143, 6.867], [0.75, 2.696, 0.9], [7.446, 1.376, 4.509]], "Y": [[5.367, 6.187, 8.527], [5.966, 4.219, 2.673], [0.425, 10.779, 0.934], [6.907, 10.714, 7.602], [4.873, 0.299, 2.131], [10.178, 5.956, 0.686], [8.89, 2.481, 1.97], [7.37, 2.976, 7.792], [5.956, 9.019, 4.651], [0.484, 1.776, 4.728], [1.65, 6.265, 8.791], [10.608, 2.454, 8.666]]}}, "run_times": ["melt and quench on the learned potential PET-MAD-S 1.6 (with VASP's single points, to correct its pressure), 6 runs (99 to 102 atoms): 5,055 to 5,480 s each on 4 vCPUs (AMD EPYC).", "r²SCAN+rVV10 relaxation in VASP, 6 runs (99 to 102 atoms): 273 to 534 s each on 16 vCPUs (AMD EPYC).", "r²SCAN response to a field in VASP, 4 runs (99 to 102 atoms): 972 to 1,541 s each on 16 vCPUs (AMD EPYC, Intel Xeon).", "r²SCAN+rVV10 force constants in VASP, 4 runs (99 to 102 atoms): 553 to 830 s each on 16 vCPUs (AMD EPYC, Intel Xeon).", "r²SCAN+rVV10 elastic constants in VASP, 6 runs (99 to 102 atoms): 615 to 1,005 s each on 16 vCPUs (AMD EPYC, Intel Xeon).", "HSE06 levels in VASP, 4 runs (99 to 102 atoms): 128 to 395 s each on 16 vCPUs (AMD EPYC, Intel Xeon).", "r²SCAN optical spectrum in VASP, 4 runs (99 to 102 atoms): 450 to 710 s each on 16 vCPUs (AMD EPYC, Intel Xeon)."]}